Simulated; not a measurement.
{"formula": "C8H10Mn3N8O10", "space_group": "P2_1/c", "property": "magnetic ground state among collinear orders", "method": {"name": "r²SCAN+rVV10", "program": "dft", "known_error": "On insulators without a U in our tests, it told rightly whether a magnet has a net moment or is an antiferromagnet in 124 of 135, missed measured ordered moments by 0.4 μB on average, and gave an order to 9 of 22 that really have none. Its competing phases and elements may have used any of our builds. Put on one zero, their energies agreed within 0.13 meV per atom in nine of ten, but about one magnetic run in fifty ended in another state."}, "notes": ["The moments are spins alone, and a site's is that within a sphere whose radius is about 0.4 of its atom's shortest bond.", "A label such as Mn1 counts that element's sites, in the structure's order.", "Without a U, the gap in r²SCAN+rVV10 of a compound with moments on an open d shell can be several times too narrow."], "caution": "Some of these results are doubtful; see the notes after them.", "values": {"magnetic_order": "antiferromagnetic", "kind_of_order_is_decided_in_this_method": false, "net_moment_μB_per_formula_unit": 0.0, "site_moments_μB": {"Mn1": [4.23, -4.23], "Mn2": [4.14, -4.14]}, "list_of_orders": [{"order": "the ground state's order (spins opposed in none of the Mn2–Mn2 pairs at 3.49 Å, all of the Mn1–Mn2 pairs at 5.56 Å, none of the Mn2–Mn2 pairs at 5.57 Å and all at 5.62 Å)", "energy_meV_per_magnetic_atom": -5.9}, {"order": "spins opposed in none of the Mn2–Mn2 pairs at 3.49 Å, half of the Mn1–Mn2 pairs at 5.56 Å, none of the Mn2–Mn2 pairs at 5.57 Å and all at 5.62 Å", "energy_meV_per_magnetic_atom": -5.4}, {"order": "spins opposed in none of the Mn2–Mn2 pairs at 3.49 Å, half of the Mn1–Mn2 pairs at 5.56 Å, all of the Mn2–Mn2 pairs at 5.57 Å and half at 5.62 Å", "energy_meV_per_magnetic_atom": -5.2}, {"order": "spins opposed in all of the Mn2–Mn2 pairs at 3.49 Å, all of the Mn1–Mn2 pairs at 5.56 Å, all of the Mn2–Mn2 pairs at 5.57 Å and all at 5.62 Å", "energy_meV_per_magnetic_atom": -4.5}, {"order": "parallel spins", "energy_meV_per_magnetic_atom": 0}]}, "structure": {"cell": {"a": 11.999, "b": 9.378, "c": 6.931, "beta": 97.44}, "sites": [["Mn", "2a", 0, 0, 0], ["Mn", "4e", 0.3829, 0.0068, 0.6257], ["C", "4e", 0.222, 0.0472, 0.2427], ["C", "4e", 0.2313, 0.6027, 0.6786], ["C", "4e", 0.3083, 0.7138, 0.7194], ["C", "4e", 0.4214, 0.7292, 0.8272], ["O", "4e", 0.1384, 0.1172, 0.1679], ["O", "4e", 0.2956, 0.0975, 0.3737], ["O", "4e", 0.3548, 0.1286, 0.8725], ["O", "4e", 0.4679, 0.6214, 0.9143], ["O", "4e", 0.4671, 0.6494, 0.3302], ["N", "4e", 0.0573, 0.0773, 0.7249], ["N", "4e", 0.1407, 0.6601, 0.5705], ["N", "4e", 0.1582, 0.7021, 0.0475], ["N", "4e", 0.2593, 0.6679, 0.1361], ["H", "4e", -0.0102, 0.1062, 0.6275], ["H", "4e", 0.1004, 0.0019, 0.6597], ["H", "4e", 0.1065, 0.1662, 0.7432], ["H", "4e", 0.3254, 0.2272, 0.8648], ["H", "4e", 0.4157, 0.1299, 0.9821]], "relaxed_in": "r²SCAN+rVV10", "starting_structure": "a measured one from the Crystallography Open Database"}, "ground_state": {"method": "r²SCAN+rVV10", "program": "dft", "energy_above_hull_meV_per_atom": 143}, "notes_on_the_results": {"notes": ["By their coarse meshes of k-points, the list's energies can be several meV off.", "Its volume ends 8% smaller than in the measured structure from which it began.", "The magnetic order is undecided, since the lowest states are too close to rank with confidence. One of them has a net moment of 5.0 μB per formula unit, and the values are for another. Spins are parallel out to 3.49 Å, and opposed in all of the Mn1–Mn2 pairs at 5.56 Å and in none of the Mn2–Mn2 pairs at 5.57 Å.", "This is the lowest state found from 20 collinear starts. The list's distances and energies, per Mn, are from rougher runs with fewer k-points, on the structure relaxed from parallel spins. With the full k-points, and relaxed only where that promised a gain, this state lies 5.9 meV per Mn below parallel spins. Relaxing this order promised next to no gain, so its structure is the one to which the parallel start relaxed. The gap depends on the order: in r²SCAN+rVV10 and on the same k-points, another state, with a net moment of 5.0 μB per formula unit, has a gap that is 0.06 eV narrower. The list leaves out further states, from −5.2 up."]}}